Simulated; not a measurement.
{"formula": "Na2Mg2FeH8", "space_group": "Pbam", "property": "refractive index and optical absorption", "method": {"name": "r²SCAN by independent particles, moved to HSE06's gap, without excitons, local fields, phonons or spin–orbit coupling", "program": "dft"}, "notes": ["The onsets share the error of HSE06's gap. In our tests on eight compounds of Cr, Fe, Co or Ni without moments, HSE06's gap was always wider than the measured one, by 0.5 to 2.3 eV, about as much as it lay above plain r²SCAN's.", "Coordinates of k are in the reciprocal axes of the conventional cell.", "The remaining notes are on the crystal's structure and ground state.", "The gap in r²SCAN is typically 20 to 30% too narrow, by our tests."], "caution": "Some of these results are doubtful; see the notes after them.", "values": {"refractive_index_at_long_wavelengths": 1.81, "electronic_permittivity": 3.26, "refractive_index_at_589_nm": 1.84, "refractive_index_at_589_nm_by_polarisation": {"along a": 1.79, "along b": 1.85, "along c": 1.89}, "birefringence_at_long_wavelengths": 0.084, "birefringence_at_589_nm": 0.092, "abbe_number": 31, "onset_of_direct_absorption_at_1_per_μm_eV": 4.39, "onset_above_band_gap_eV": 0.36, "onset_of_direct_absorption_at_10_per_μm_eV": 6.23, "direct_absorption_at_589_nm_per_μm": 0, "efficiency_of_an_ideal_solar_cell_0.5_μm_thick_by_direct_absorption_percent": 0.0}, "structure": {"cell": {"a": 5.243, "b": 10.894, "c": 4.435}, "sites": [["Na", "4g", 0.0007, 0.3598, 0], ["Mg", "4h", 0.0371, 0.129, 0.5], ["Fe", "2a", 0, 0, 0], ["H", "4g", 0.0336, 0.1454, 0], ["H", "4h", 0.1449, 0.7191, 0.5], ["H", "8i", 0.216, 0.9882, 0.2436]], "relaxed_in": "r²SCAN", "starting_structure": "a calculated one from the Materials Cloud three-dimensional crystals database, as copied in the data set Massive Atomic Diversity"}, "ground_state": {"method": "r²SCAN", "program": "dft", "energy_above_hull_meV_per_atom": 0, "magnetic_order": "none"}, "notes_on_the_results": {"notes": ["The shift to HSE06's gap, of 1.58 eV, is probably set by d or f levels. It would then be false for the other transitions, and this spectrum far from the real one.", "Every transition is moved up by 1.58 eV, which makes the least direct gap 4.03 eV, as in HSE06. That is also its band gap.", "The transition across r²SCAN's least direct gap, at the zone-boundary point k = (0.5, 0.5, 0.5), is forbidden or nearly so: its Kane energy 2|p|²/m is under 0.01 eV. The first transition at that point whose mean Kane energy is 1 eV or more lies 3.03 eV higher.", "Direct absorption that is under 1 per μm, but can still matter in a thick piece, begins at the least direct gap of 4.03 eV.", "Some polarisation reaches 1 per μm at 4.32 eV, and at 4.59 eV all of them do, a spread of 0.27 eV. By axis, it is first reached at 4.53 eV along a, 4.32 eV along b and 4.59 eV along c.", "Up to 11 eV, the mean ε₂, smoothed, has peaks of 0.60 at 5.1 eV, 5.8 at 7.1 eV and 6.3 at 9.3 eV.", "If this gap lies between the filled and the empty d levels of Fe, HSE06 may overstate it, since in pyrite it sets such levels over 1 eV farther apart than GW does (Zhang and Jiang, 2021, Front. Chem. 9, 747972). The onsets would then be too high, and the index too low."], "on_the_method": {"known_error": "In our test on pyrite, in which so large a shift was set by d levels, this method put the edge of absorption over 1 eV too high."}}, "run_times": {"this_property": ["HSE06 single point with band energies (26 atoms, 75 k-points, bands at 7 k-points): 25 s on 16 vCPUs (AMD EPYC).", "r²SCAN single point with independent-particle optics, 2 runs (26 atoms, 64 k-points): 17 s (1 k-point for the optics, 44 empty bands) and 4.0 min (73 empty bands) on 4 vCPUs (AMD EPYC).", "Together these used 24 vCPU-minutes."]}}